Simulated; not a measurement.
{"formula": "CaMgGe2S6", "space_group": "C2/c", "property": "Bader charges", "method": {"name": "r²SCAN, with Bader's analysis of the density", "program": "our DFT code", "known_error": "In our tests on over 100 crystals, our DFT code's and VASP's mean charges of an element differed by 0.01 e in the median, and by about 0.3 e at most, in perchlorates, where our DFT code's match a calculation with all the electrons."}, "notes": ["Sites are numbered by element in the order of the structure's list, and are given only where an element's atoms differ by 0.05 e or more.", "A Bader charge is not an oxidation state: in a salt it's usually smaller, and in an alloy it also counts how the atoms share the space.", "Our own script averages the atoms' charges, and gives any maximum of the density on a bond between two like atoms of a non-metal or metalloid to those atoms.", "The remaining notes are on the crystal's structure and ground state.", "The gap in r²SCAN is typically 20 to 30% too narrow, by our tests."], "values": {"mean_charges_e": {"Ca": 1.54, "Mg": 1.71, "Ge": 1.46, "S": -1.03}, "charges_of_unlike_sites_e": {"S1": -1.11, "S2": -1.07, "S3": -0.9}, "mean_basin_volumes_Å3": {"Ca": 13.3, "Mg": 6.2, "Ge": 13.2, "S": 30.2}}, "structure": {"cell": {"a": 12.172, "b": 11.917, "c": 6.384, "beta": 101.38}, "sites": [["Ca", "4e", 0, 0.102, 0.25], ["Mg", "4e", 0, 0.7175, 0.25], ["Ge", "8f", 0.1989, 0.4144, 0.2758], ["S", "8f", 0.1169, 0.0965, 0.6705], ["S", "8f", 0.1261, 0.2673, 0.1052], ["S", "8f", 0.1401, 0.426, 0.5953]], "relaxed_in": "r²SCAN", "starting_structure": "a calculated one from the Alexandria database"}, "ground_state": {"method": "r²SCAN", "program": "our DFT code", "energy_above_hull_meV_per_atom": 94, "magnetic_order": "none"}, "run_times": {"this_property": ["Our DFT code, r²SCAN single point with Bader charges (20 atoms, 90 k-points): 10 s on 16 vCPUs (AMD EPYC)."]}}